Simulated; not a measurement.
{"formula": "Rb2Cu2Si8O19", "space_group": "P2_1/m", "property": "relaxed structure and formation energy", "method": {"name": "r²SCAN", "program": "dft", "known_error": "On oxides and halides in our tests, it missed measured formation enthalpies by 0.07 eV per atom and volumes by 1% on average. Its competing phases and elements may have used any of our builds. Put on one zero, their energies agreed within 0.13 meV per atom in nine of ten, but about one magnetic run in fifty ended in another state."}, "notes": ["The hull is built from a list of measured and predicted phases of these elements, in the same method. Most of those were relaxed by a learned potential and then loosely by DFT, which in a few left the potential's cell as it was.", "In our tests the cohesive energies of 22 transition metals missed by 0.4 eV per atom on average, and a compound carries its elements' errors in proportion.", "A label such as Rb1 counts that element's sites, in the structure's order.", "The formation energy is relative to bcc Rb, fcc Cu, diamond Si and O₂ molecules.", "Our list of phases has no other structure of this formula, so none was compared.", "r²SCAN can choose the wrong magnetic order, or give one to a crystal that really has none."], "caution": "Some of these results are doubtful; see the notes after them.", "values": {"formation_energy_eV_per_atom": -2.654, "energy_above_hull_meV_per_atom": 1, "cohesive_energy_eV_per_atom": 5.9, "band_gap_eV": 2.2, "gap_is_direct": true, "least_direct_gap_eV": 2.2, "density_g_per_cm3": 2.9, "volume_Å3_per_atom": 15.27, "magnetic_order": "antiferromagnetic", "kind_of_order_is_decided_in_this_method": true, "net_moment_μB_per_formula_unit": 0.0, "dimensions_of_bonding": 3, "is_polar": false, "nearest_neighbours_Å": {"Si–O": 1.58, "Cu–O": 1.9, "Rb–O": 3.0}, "neighbours": {"Rb1": "9 O (8 at 3.00 to 3.17 and 1 at 3.61 Å) [1 more O at 4.02 Å]", "Rb2": "10 O at 3.03 to 3.35 Å [1 more O at 3.92 Å]", "Cu": "4 O (2 at 1.90 and 2 at 1.96 Å) [CuO₄ square, angles 79 to 96°]", "Si1, Si2, Si3 and Si4": "4 O at 1.58 to 1.66 Å [SiO₄ tetrahedron, angles 103 to 116°]", "O1": "2 Si at 1.60 Å (180° apart)", "O2, O5, O6 and O8": "2 Si at 1.61 to 1.64 Å (136 to 154° apart) and 1 Rb at 3.03 to 3.35 Å", "O3": "2 Si at 1.63 Å (139° apart) and 1 Rb at 3.61 Å", "O4": "2 Si at 1.62 Å (148° apart)", "O7": "1 Si at 1.58 Å, 1 Cu at 1.90 Å (Si–O–Cu 132°) and 2 Rb at 3.00 and 3.17 Å", "O9": "1 Si at 1.58 Å, 1 Cu at 1.90 Å (Si–O–Cu 123°) and 1 Rb at 3.08 Å", "O10": "2 Si at 1.63 and 1.65 Å (124° apart) and 1 Rb at 3.03 Å", "O11": "2 Si at 1.64 and 1.66 Å (123° apart) and 2 Rb at 3.10 and 3.14 Å", "O12": "1 Si at 1.61 Å and 2 Cu at 1.96 Å"}, "shortest_distances_of_other_pairs_Å": {"Si–Si": 2.89, "Cu–Cu": 3.04, "Cu–Si": 3.07, "Rb–Si": 3.76, "Rb–Cu": 3.79}, "lowest_mixture_of_other_formulas": [{"formula": "Rb2Si7O15", "space_group": "Cc", "share_of_atoms": 0.774, "formation_energy_eV_per_atom": -2.924, "structure_is_by_analogy": true}, {"formula": "CuO", "space_group": "C2/c", "share_of_atoms": 0.129, "formation_energy_eV_per_atom": -0.771, "structure_is_from": "the Materials Project"}, {"formula": "SiO2", "space_group": "P3_221", "share_of_atoms": 0.097, "formation_energy_eV_per_atom": -3.021, "structure_is_from": "the Materials Project"}], "energy_above_that_mixture_meV_per_atom": 1}, "measured": ["Measured at an unlisted temperature: a = 9.847 Å, b = 8.409 Å, c = 11.450 Å and β = 95.28° (Watanabe and Kawahara, Acta Crystallographica C, 1993; COD 2001661). The relaxed volume is 0.3% larger. In the measured cell, the relaxed fractional coordinates put every atom within 0.13 Å of its measured place.", "Measured: volume 15.23 Å³/atom (diffraction)."], "structure": {"cell": {"a": 9.839, "b": 8.399, "c": 11.508, "beta": 95.43}, "sites": [["Rb", "2e", 0.0317, 0.25, 0.5607], ["Rb", "2e", 0.3991, 0.25, 0.0262], ["Cu", "4f", 0.3494, 0.0087, 0.5187], ["Si", "4f", 0.069, 0.0648, 0.8888], ["Si", "4f", 0.1555, 0.0683, 0.2849], ["Si", "4f", 0.3102, 0.5617, 0.7749], ["Si", "4f", 0.4223, 0.565, 0.2599], ["O", "2a", 0, 0, 0], ["O", "2e", 0.1098, 0.25, 0.9097], ["O", "2e", 0.1029, 0.25, 0.2591], ["O", "2e", 0.6194, 0.25, 0.7597], ["O", "2e", 0.6529, 0.25, 0.2209], ["O", "4f", 0.0345, 0.5485, 0.2271], ["O", "4f", 0.1849, 0.025, 0.4189], ["O", "4f", 0.2105, 0.5288, 0.8783], ["O", "4f", 0.2506, 0.0071, 0.6527], ["O", "4f", 0.2903, 0.0421, 0.2123], ["O", "4f", 0.4566, 0.0243, 0.8237], ["O", "4f", 0.47, 0.5207, 0.3938]], "relaxed_in": "r²SCAN", "before_relaxation": {"source": "a measured one from the Crystallography Open Database", "space_group": "P2_1/m", "cell": {"a": 9.847, "b": 8.409, "c": 11.45, "beta": 95.28}, "sites": [["Rb", "2e", 0.026, 0.25, 0.5578], ["Rb", "2e", 0.3967, 0.25, 0.0236], ["Cu", "4f", 0.3499, 0.0071, 0.5185], ["Si", "4f", 0.0652, 0.0663, 0.889], ["Si", "4f", 0.1587, 0.0689, 0.2839], ["Si", "4f", 0.3063, 0.5626, 0.7764], ["Si", "4f", 0.4259, 0.5653, 0.2586], ["O", "2a", 0, 0, 0], ["O", "2e", 0.1006, 0.25, 0.9073], ["O", "2e", 0.1094, 0.25, 0.2562], ["O", "2e", 0.611, 0.25, 0.7657], ["O", "2e", 0.6619, 0.25, 0.2142], ["O", "4f", 0.036, 0.5461, 0.2267], ["O", "4f", 0.187, 0.0271, 0.4179], ["O", "4f", 0.2086, 0.5221, 0.8787], ["O", "4f", 0.2524, 0.0009, 0.6536], ["O", "4f", 0.2925, 0.0391, 0.2118], ["O", "4f", 0.4543, 0.0179, 0.824], ["O", "4f", 0.47, 0.5278, 0.3935]]}}, "notes_on_the_results": {"notes": ["DFT reaches this structure both by itself and after a learned potential has taken the relaxation's first steps. No distortion of lower symmetry was looked for, except any that an order of spins or orbitals brings, so the crystal may be unstable against one.", "Through its 4 O, Cu shares an edge with 1 Cu, and corners with 4 Si. Through its 4 O, Si1 shares corners with 4 Si (Si–O–Si 136 to 180°). Through their 4 O, Si2 and Si3 each share corners with 1 Cu and 3 Si (Si–O–Si 123 to 154°). Through its 4 O, Si4 shares corners with 2 Cu and 3 Si (Si–O–Si 123 to 148°). That count leaves out Rb.", "The relaxed crystal is itself among the listed phases, one from the Materials Project, and the Materials Project or the COD lists a sample in its space group.", "The band gap is direct, at the zone-boundary point k = (0.5, 0, −0.5). The valence bands are as high at the zone-boundary point k = (0, 0, 0.5), to within 0.01 eV. Here k is in the reciprocal axes of the conventional cell.", "Without a U, the gap in r²SCAN of a compound with moments on an open d shell can be several times too narrow."]}, "run_times": {"relaxation_and_ground_state": ["The learned potential PET-MAD, first guess at the structure, which DFT may not use (62 atoms): 26 s on 4 vCPUs (AMD EPYC).", "r²SCAN single point, 28 runs: from 12 s (62 atoms, 12 k-points, light settings) to 72 s (62 atoms, 48 k-points, spin-polarised) on 16 vCPUs, summing to 13 min.", "r²SCAN relaxation, 3 runs (62 atoms, spin-polarised, 6 steps): from 43 s (8 k-points) to 61 s (12 k-points) on 16 vCPUs (AMD EPYC), summing to 2.5 min.", "r²SCAN single point with band energies, 2 runs (62 atoms, 48 k-points, spin-polarised): 3.4 min (bands at 27 k-points) and 3.4 min (bands at 51 k-points) on 16 vCPUs (AMD EPYC).", "Together these used 5.9 vCPU-hours."]}}